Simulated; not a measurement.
{"formula": "Zn3(PO4)2", "space_group": "P2_1/c", "property": "band gap", "method": {"name": "HSE06, without phonons or spin–orbit coupling, but for the values that name the coupling", "program": "dft", "known_error": "In our tests on crystals other than halides to which it gave 4 to 6 eV, HSE06 missed 14 measured band gaps by 0.4 eV on average, nearly always too narrow, and 28 edges of absorption by as much, either way."}, "notes": ["HSE06's band edges were sought on its k-mesh, at points where the ground state's bands lie at or near their edges, and where its own levels pointed to a narrower gap. So a place that symmetry doesn't fix is usually taken from those bands, and is only rough.", "Coordinates of k are in the reciprocal axes of the conventional cell.", "The remaining notes are on the crystal's structure and ground state.", "A crystal with this formula and space group has been made, but this one began from another, predicted structure, and needn't have the same arrangement of atoms."], "caution": "The crystal's structure or ground state is in some doubt; see the notes after the results.", "structure": {"cell": {"a": 4.886, "b": 9.214, "c": 8.071, "beta": 126.95}, "sites": [["Zn", "2a", 0, 0, 0], ["Zn", "4e", 0.1515, 0.1295, 0.6592], ["P", "4e", 0.3402, 0.6837, 0.3392], ["O", "4e", 0.0858, 0.5867, 0.1517], ["O", "4e", 0.2113, 0.6594, 0.8032], ["O", "4e", 0.3114, 0.1786, 0.126], ["O", "4e", 0.381, 0.6213, 0.5314]], "relaxed_in": "r²SCAN", "starting_structure": "a calculated one from the Alexandria database"}, "values": {"band_gap_eV": 5.14, "gap_type": "indirect", "valence_top_at": "zone-boundary point k = (0.5, 0, 0)", "conduction_bottom_at": "Γ", "least_direct_gap_eV": 5.69, "least_direct_gap_at": "near k = (0, 0, 0.07)", "band_gap_with_spin_orbit_eV": 5.14}, "ground_state": {"method": "r²SCAN", "program": "dft", "energy_above_hull_meV_per_atom": 8, "band_gap_eV": 3.78, "magnetic_order": "none"}, "notes_on_the_results": {"notes": ["Spin–orbit coupling doesn't change the gap in r²SCAN on this structure, and so is taken not to change HSE06's.", "The remaining notes are on the crystal's structure and ground state.", "The crystal lies 8 meV per atom above another structure of this formula, a measured one (COD 1534346) in space group C2/c."]}, "run_times": {"this_property": ["HSE06 single point with band energies (26 atoms, 16 k-points, bands at 3 k-points): 31 s on 16 vCPUs (Intel Xeon).", "r²SCAN+SOC single point with band energies (26 atoms, 36 k-points, with a search for the band edges over many further k-points): 14 s on 16 vCPUs (AMD EPYC).", "Together these used 12 vCPU-minutes.", "Of these, the runs added for a study of the band edges with spin–orbit coupling (methods run: r²SCAN+SOC) used 3.7 vCPU-minutes.", "A calculation may also rest on runs that weren't added for it."]}}